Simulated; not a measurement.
{"formula": "Hf3NiCu2Zn3", "space_group": "P-62m", "property": "orbital make-up of the electronic states", "method": {"name": "r²SCAN, with Löwdin's projections of the states", "program": "our DFT code", "known_error": "In our tests on 61 crystals, our DFT code and VASP agreed within 0.05 eV on a centre and 1 point on a share nine times in ten, but another choice of orbitals often changes a share by 10 to 60% of itself, and typically moves a centre by 0.1 eV, or by 0.3 for an early metal's d and 0.7 for a metal's p."}, "notes": ["Our DFT code projects the states on free atoms' orbitals, made orthogonal by Löwdin's method, and our own script averages over energy, so counts and shares are approximate.", "A shell's centre is the mean energy of the middle 80% of its filled states, over all its element's atoms, and its marks are the means around their 10% and 90% points. Its count includes its share of the bonds, so a formally empty shell has one too.", "In our tests against measurement (in arXiv:1505.05245 and arXiv:2007.11150), r²SCAN put the d states of Zn and Cd 1.6 to 3.2 eV too high.", "Energies are from the Fermi level, and states are counted down to −12 eV, or −17 for Hf 5d and Zn 3d. A shell may have gaps between its marks, so its centre is a mean and needn't be a level. Weight in a distant band can pull a mark far out, and the centre too.", "Densities of states are of both spins, and are converged to about 5%, except beside narrow peaks and in dips. Those at the Fermi level are averaged over about 0.1 eV, so beside a steep edge they take in its tail.", "The rest of the states lies in shells that aren't named, such as most elements' outer s, or in no orbital, as between the atoms. Most metals' empty p shells aren't projected on, so their neighbours' counts and shares take in part of that weight.", "These states are calculated without spin–orbit coupling, which would split Hf 5d."], "caution": "The crystal's structure or ground state is in some doubt; see the notes after the results.", "structure": {"cell": {"a": 6.733, "c": 3.542}, "sites": [["Hf", "3f", 0.4014, 0, 0], ["Ni", "1a", 0, 0, 0], ["Cu", "2d", "1/3", "2/3", 0.5], ["Zn", "3g", 0.7449, 0, 0.5]], "relaxed_in": "r²SCAN", "starting_structure": "a calculated one from the Open Quantum Materials Database"}, "values": {"filled_shells": {"Hf 5d": {"electrons_per_atom": 3.4, "centre_eV": -2.22, "lower_mark_eV": -5.6, "upper_mark_eV": -0.2}, "Ni 3d": {"electrons_per_atom": 9.0, "centre_eV": -1.9, "lower_mark_eV": -2.9, "upper_mark_eV": -0.9}, "Cu 3d": {"electrons_per_atom": 9.6, "centre_eV": -3.79, "lower_mark_eV": -4.4, "upper_mark_eV": -3.0}, "Zn 3d": {"electrons_per_atom": 9.9, "centre_eV": -7.2, "lower_mark_eV": -7.4, "upper_mark_eV": -6.9}}, "states_at_the_fermi_level_per_eV_per_atom": 0.72, "mean_states_per_eV_per_atom_in_ranges_from_the_fermi_level": {"−1.5 to 0 eV": 0.69, "−0.3 to 0 eV": 0.87, "0 to 0.3 eV": 0.59, "0 to 1.5 eV": 0.42}, "shares_at_the_fermi_level_percent": {"Hf 5d": 58, "Ni 3d": 10, "Cu 3d": 5, "Zn 3d": 1, "the rest": 26}, "states_at_the_fermi_level_per_eV_per_atom_of_its_element": {"Hf 5d": 1.25, "Ni 3d": 0.67, "Cu 3d": 0.16, "Zn 3d": 0.017}}, "ground_state": {"method": "r²SCAN", "program": "our DFT code", "energy_above_hull_meV_per_atom": 42, "magnetic_order": "none"}, "notes_on_the_results": {"notes": ["Within 1.5 eV of the Fermi level the density of states, per eV and atom and averaged over about 0.1 eV, is highest (0.96) at −0.10 eV. It stays above half of that from −2.83 to +0.42 eV, which reaches beyond those 1.5 eV. Within 1.5 eV of the Fermi level it is lowest (0.24) at +0.60 eV.", "The remaining notes are on the crystal's structure and ground state.", "Started from a learned potential's guess instead, DFT relaxes the crystal into another form, with space group P-62m and 15.47 Å³ per atom, which is 6 meV per atom lower, and which the energy above the hull doesn't count."]}, "run_times": {"this_property": ["Our DFT code, r²SCAN single point with density of states (9 atoms, 360 k-points, 2,299-point k-mesh for the density of states): 1.7 min on 4 vCPUs (AMD EPYC)."]}}